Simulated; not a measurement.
{"formula": "CrFe2Ni6", "space_group": "Fmmm", "property": "orbital make-up of the electronic states", "method": {"name": "r²SCAN, with Löwdin's projections of the states", "program": "our DFT code", "known_error": "In our tests on 61 crystals, our DFT code and VASP agreed within 0.05 eV on a centre and 1 point on a share nine times in ten, but another choice of orbitals often changes a share by 10 to 60% of itself, and typically moves a centre by 0.1 eV, or by 0.3 for an early metal's d and 0.7 for a metal's p."}, "notes": ["Our DFT code projects the states on free atoms' orbitals, made orthogonal by Löwdin's method, and our own script averages over energy, so counts and shares are approximate.", "A shell's centre is the mean energy of the middle 80% of its filled states, over all its element's atoms, and its marks are the means around their 10% and 90% points. Its count includes its share of the bonds, so a formally empty shell has one too.", "Energies are from the Fermi level, and states are counted down to −12 eV, or −17 for Cr 3d. A shell may have gaps between its marks, so its centre is a mean and needn't be a level. Weight in a distant band can pull a mark far out, and the centre too.", "Densities of states are of both spins, and are converged to about 5%, except beside narrow peaks and in dips. Those at the Fermi level are averaged over about 0.1 eV, so beside a steep edge they take in its tail.", "The rest of the states lies in shells that aren't named, such as most elements' outer s, or in no orbital, as between the atoms. Most metals' empty p shells aren't projected on, so their neighbours' counts and shares take in part of that weight.", "The remaining notes are on the crystal's structure and ground state.", "r²SCAN puts the magnetic metals Cr, Fe and Co too low in energy beside many of their compounds, so one that has been made can seem unstable, most of all where that element is among its competing phases.", "r²SCAN can give a metal moments that are too large, or that the real one lacks, and can choose the wrong order."], "structure": {"cell": {"a": 3.524, "b": 10.688, "c": 10.544}, "sites": [["Cr", "4a", 0, 0, 0], ["Fe", "8h", 0, 0.3345, 0], ["Ni", "8i", 0, 0, 0.331], ["Ni", "16m", 0, 0.1683, 0.1667]], "relaxed_in": "r²SCAN", "starting_structure": "a calculated one from the Alexandria database"}, "values": {"filled_shells": {"Cr 3d": {"electrons_per_atom": 5.1, "centre_eV": -2.8, "lower_mark_eV": -4.8, "upper_mark_eV": -0.7}, "Fe 3d": {"electrons_per_atom": 6.6, "centre_eV": -3.4, "lower_mark_eV": -5.2, "upper_mark_eV": -1.1}, "Ni 3d": {"electrons_per_atom": 8.8, "centre_eV": -2.25, "lower_mark_eV": -4.1, "upper_mark_eV": -0.8}}, "states_at_the_fermi_level_per_eV_per_atom": 0.74, "mean_states_per_eV_per_atom_in_ranges_from_the_fermi_level": {"−1.5 to 0 eV": 1.47, "−0.3 to 0 eV": 0.79, "0 to 0.3 eV": 0.67, "0 to 1.5 eV": 0.91}, "shares_at_the_fermi_level_percent": {"Ni 3d": 58, "Fe 3d": 21, "Cr 3d": 10, "the rest": 11}, "states_at_the_fermi_level_per_eV_per_atom_of_its_element": {"Cr 3d": 0.68, "Fe 3d": 0.69, "Ni 3d": 0.64}}, "ground_state": {"method": "r²SCAN", "program": "our DFT code", "energy_above_hull_meV_per_atom": 96, "magnetic_order": "ferrimagnetic"}, "notes_on_the_results": {"notes": ["Within 1.5 eV of the Fermi level the density of states, per eV and atom and averaged over about 0.1 eV, is highest (2.43) at the lower end of that range. Within 1.5 eV of the Fermi level it is lowest (0.66) at +0.15 eV."]}, "run_times": {"this_property": ["Our DFT code, r²SCAN single point with density of states (9 atoms, 11×11×11 k-mesh, 21×21×21 k-mesh for the density of states, spin-polarised): 2.9 min on 16 vCPUs (AMD EPYC)."]}}